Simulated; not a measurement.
{"molecule": "Mn(O2CH)", "what": "How (formato)manganese ionises, takes up an electron and breaks into ions, in the gas", "formula": "CHMnO2", "ligands": {"O2CH": "formato"}, "about": "Each species is calculated as one molecule in vacuum, in its lowest form found. Molecules are chosen to fill series, and some have never been made.", "series": ["The ions of M(O2CH), in the gas", "The ions of MnX, in the gas", "Ions by the loss of O2CH from M(O2CH), in the gas", "Ions by the loss of X from MnX, in the gas"], "method": {"program": "PySCF 2.15.1, with density fitting. Our own code converges most of its orbitals, by direct minimisation, moves the atoms, and does some of its sums in a faster order.", "structures": "Relaxed in ωB97X-D3(BJ) and def2-TZVP (def2-SVP on C and H past 12 atoms), with core potentials beyond Kr, and with diffuse s and p functions for an anion. Differences of its forces gave the harmonic vibrations. Hirshfeld's charges and spins rest on spherical, spin-restricted Hartree–Fock atoms in their ground configurations, with fractional fillings.", "search": "A neutral's shapes, conformers and spins were searched with the learned potential OrbMol-v2, and then with DFT. Each ion was relaxed in its likely spins, first in def2-SVP, from the neutral's structure, from forms that the potential proposed and, with up to 8 atoms, from stretched and bent ones. It's the lowest form that any start reached, even if its bonds changed. Other isomers weren't searched for, and may lie lower.", "energies": "Differences of single points on those structures, with all electrons and scalar relativity (X2C), in x2c-TZVPPall with diffuse s, p and d functions (on H, x2c-TZVPall with a diffuse s). Each electronic state is the lowest found in ωB97X-D3(BJ), and the other methods start from it. Open shells are unrestricted, and so is a singlet where that was found to lower it. The main method is ωB97M-V, whose VV10 term is added after convergence, and B2GP-PLYP is a double hybrid. Each species has the spin that is lowest in ωB97M-V, unless all three other functionals put another lower. PBE0, and r²SCAN more so, tend to spread a hole or an extra electron too widely, which makes such ions too stable. An anion counts only if it holds its electron, in ωB97M-V and at its own structure, since the energy of one that doesn't depends on the basis.", "CCSD(T)": "On BHandHLYP's determinant of the same state, in x2c-QZVPPall with diffuse s to f functions (on H, x2c-TZVPPall with diffuse s and p). The empty orbitals are cut to the natural ones with fillings over about 10⁻⁴, and MP2 adds the rest. The valence is correlated, with the outer core of groups 1 to 12 and the filled d shell of groups 13 and 14. It isn't extrapolated to a complete basis.", "shared_terms": "Every method's value includes the same spin–orbit shift, from two-component X2C with Boettger's screening, in a split-valence basis, with 30% exact and 70% non-collinear Slater exchange, whose spin part is scaled where a transition metal's spin would otherwise change. In tests that scaling itself lowered a state by up to 0.14 eV (2% of an ionisation energy), and which states had it isn't recorded. The shift can also miss much of a degenerate level's lowering, which matters most in small radicals of heavy metals. Adiabatic values and thresholds are for 0 K, with the same unscaled zero-point energies. Vertical ones have none. An affinity is positive where the anion lies below the neutral.", "neutrals_whose_search_was_refined_in_PBE0-D3(BJ)_in_dft": ["O2CH"]}, "checks_against_measurements": ["On 24 measured vertical ionisation energies of transition metals' compounds (d⁰ and d¹⁰ halides and oxides, metallocenes and two carbonyls), ωB97M-V is off by a mean of 0.22 eV (2.3%), which passes the limit of 5% that was set beforehand, as do its trends. It had no case like this one, so this counts as unchecked.", "On 23 measured adiabatic ionisation energies of transition metals' compounds (small oxides, carbonyls, Cp compounds and three monofluorides), ωB97M-V is off by a mean of 0.22 eV (2.9%), which passes the limit of 5% that was set beforehand, as do its trends. It had no case like this one, so this counts as unchecked.", "On 36 measured adiabatic electron affinities of transition metals' compounds (mostly oxides and carbonyls, with only two halides), ωB97M-V is off by a mean of 0.20 eV (9.8%), which passes the limit of 12% that was set beforehand, as do its trends. It had no case like this one, so this counts as unchecked.", "On 14 measured vertical detachment energies (two thirds of them of metal halides' closed-shell anions), ωB97M-V is off by a mean of 0.13 eV (2.7%), but that is too few to judge. It gave no value for 1 more. Its mean signed error is -2.0%, and its largest is 0.22 eV. Its differences between related molecules are 17% off, and 5 of the 5 that are clearly not zero have the right sign. The other methods' mean errors are PBE0-D3(BJ) 11.1% on 14, r²SCAN-D4 15.0% on 14, B2GP-PLYP-D3(BJ) 5.4% on 14, CCSD(T) 1.2% on 14.", "On 16 measured thresholds of dissociative ionisation (of halomethanes, three hydrides and three carbonyls), ωB97M-V is off by a mean of 0.25 eV (2.1%), which passes the limit of 3% that was set beforehand, as do its trends. It had no case like this one, so this counts as unchecked.", "Vertical affinities and the other thresholds have no check of their own."], "check_of_the_search": "120 of these molecules, of up to 25 atoms, were drawn at random and calculated again from other starts, with twice the search. Of 63 main-group ones, 59 kept their ionisation energies and adiabatic affinity within 0.05 eV (about 0.5% of an ionisation energy), and in 1 a value changed by over 0.2 eV or only one search found the ion. Of 57 with a transition metal, 54 kept their ionisation energies and adiabatic affinity within 0.05 eV (about 0.5% of an ionisation energy), and in none a value changed by over 0.2 eV or only one search found the ion.", "check_in_a_second_code": "Psi4 1.11 repeated ωB97M-V's single points for 56 small molecules drawn at random, from its own first guess and with no search for the electronic state. Of 99 adiabatic ionisation energies and affinities, 88 agree within 0.02 eV (about 0.2% of an ionisation energy, or 1% of an affinity), and 9 differ by over 0.1 eV. In 8 of those Psi4's total energies are the higher, as they would be if it stopped in a higher state. The median difference is 0.3 meV. ", "ionisation": {"vertical_ionisation_energy": {"eV": {"ωB97M-V": 7.43, "PBE0-D3(BJ)": 7.56, "r²SCAN-D4": 7.66, "B2GP-PLYP-D3(BJ)": 7.49, "CCSD(T)": 7.57}, "agreement": "They agree on its sign, and span 0.23 eV (3% of ωB97M-V's).", "of_which_eV": {"spin–orbit": 0.0}}, "adiabatic_ionisation_energy": {"eV": {"ωB97M-V": 7.21, "PBE0-D3(BJ)": 7.34, "r²SCAN-D4": 7.43, "B2GP-PLYP-D3(BJ)": 7.3, "CCSD(T)": 7.31}, "agreement": "They agree on its sign, and span 0.22 eV (3% of ωB97M-V's).", "of_which_eV": {"zero-point": 0.02, "spin–orbit": 0.0}}, "the_ion's_relaxation_from_the_neutral's_structure_in_ωB97M-V_eV": -0.23, "the_orbital_that_is_emptied_in_ωB97M-V": {"percent_on": {"Mn 4s": 75, "O 2p": 9, "beyond the free atoms' filled and partly filled shells": 12}, "rms_radius_Å": 1.8, "without_that_electron_it_is_a": "sextet"}}, "attachment": {"vertical_electron_affinity": {"eV": {"ωB97M-V": 0.9, "PBE0-D3(BJ)": 0.65, "r²SCAN-D4": 0.65, "B2GP-PLYP-D3(BJ)": 0.74, "CCSD(T)": 0.83}, "agreement": "They agree on its sign, and span 0.25 eV (28% of ωB97M-V's).", "of_which_eV": {"spin–orbit": 0.0}}, "adiabatic_electron_affinity": {"eV": {"ωB97M-V": 1.03, "PBE0-D3(BJ)": 0.76, "r²SCAN-D4": 0.65, "B2GP-PLYP-D3(BJ)": 0.92, "CCSD(T)": 0.89}, "agreement": "They agree on its sign, and span 0.38 eV (37% of ωB97M-V's).", "of_which_eV": {"zero-point": 0.02, "spin–orbit": 0.0}}, "anion's_vertical_detachment_energy": {"eV": {"ωB97M-V": 1.39, "PBE0-D3(BJ)": 1.09, "r²SCAN-D4": 1.03, "B2GP-PLYP-D3(BJ)": 1.22, "CCSD(T)": 1.3}, "agreement": "They agree on its sign, and span 0.36 eV (26% of ωB97M-V's).", "of_which_eV": {"spin–orbit": 0.0}}, "the_ion's_relaxation_from_the_neutral's_structure_in_ωB97M-V_eV": -0.1, "the_extra_electron's_orbital_in_the_relaxed_anion_in_ωB97M-V": {"percent_on": {"Mn 4s": 79, "Mn 3d": 5, "O 2p": 4, "beyond the free atoms' filled and partly filled shells": 10}, "rms_radius_Å": 2.3, "without_that_electron_it_is_a": "septet"}}, "breaking": {"a_threshold_is": "The least energy that an electron has to bring, for two parts at rest in their lowest forms. An ion can appear later than that, since no barrier or rate of breaking is calculated, and attachment happens only at the molecule's resonances, which aren't calculated either. A negative threshold means that the step gives out energy. To break a bond into neutrals or an ion pair, an electron usually has to excite the molecule first, which can take several eV more than the energy given. Only the breaks that are listed were calculated, and another, such as one within a ligand or the loss of H2 or HX, may need less.", "breaks": [{"parts": [{"species": "Mn", "name": "manganese atom", "spins": {"Mn": "sextet", "Mn⁺": "septet"}, "in_ωB97M-V_eV": {"adiabatic ionisation energy": 7.56}, "notes": ["The lowest form found of Mn⁻ doesn't hold its electron in ωB97M-V."]}, {"species": "O2CH", "name": "the neutral radical of the formato ligand", "spins": {"O2CH": "doublet", "O2CH⁺": "singlet", "O2CH⁻": "singlet"}, "in_ωB97M-V_eV": {"adiabatic ionisation energy, to O2CH⁺ (rearranged)": 7.45, "adiabatic electron affinity": 3.5}, "notes": ["O2CH⁺ has 1 stretched or broken C–H bond (1.91 Å) and 1 new O–H contact at a bonding distance (0.99 Å).", "In the search's def2-SVP, the lowest form with the neutral's bonds is a triplet 4.2 eV higher, which may not be a minimum."]}], "thresholds": [{"bond dissociation energy at 0 K": "Mn(O2CH) → Mn + O2CH", "eV": {"ωB97M-V": 3.62, "PBE0-D3(BJ)": 3.86, "r²SCAN-D4": 4.03, "B2GP-PLYP-D3(BJ)": 3.87, "CCSD(T)": 3.95}, "agreement": "They agree on its sign, and span 0.41 eV (11% of ωB97M-V's).", "of_which_eV": {"zero-point": -0.14, "spin–orbit": 0.0}}, {"dissociative ionisation": "e⁻ + Mn(O2CH) → Mn⁺ + O2CH + 2 e⁻", "eV": {"ωB97M-V": 11.19, "PBE0-D3(BJ)": 10.98, "r²SCAN-D4": 10.99, "B2GP-PLYP-D3(BJ)": 11.23, "CCSD(T)": 11.35}, "agreement": "They agree on its sign, and span 0.37 eV (3% of ωB97M-V's).", "of_which_eV": {"zero-point": -0.14, "spin–orbit": 0.0}, "dissociation_energy_of_Mn(O2CH)⁺_into_these_in_ωB97M-V_eV": 3.97}, {"dissociative ionisation": "e⁻ + Mn(O2CH) → Mn + O2CH⁺ (rearranged) + 2 e⁻", "eV": {"ωB97M-V": 11.07, "PBE0-D3(BJ)": 11.51, "r²SCAN-D4": 11.83, "B2GP-PLYP-D3(BJ)": 11.22, "CCSD(T)": 11.37}, "agreement": "They agree on its sign, and span 0.76 eV (7% of ωB97M-V's).", "of_which_eV": {"zero-point": -0.04, "spin–orbit": 0.0}, "dissociation_energy_of_Mn(O2CH)⁺_into_these_in_ωB97M-V_eV": 3.86}, {"dissociative attachment": "e⁻ + Mn(O2CH) → Mn + O2CH⁻", "eV": {"ωB97M-V": 0.13, "PBE0-D3(BJ)": 0.52, "r²SCAN-D4": 0.83, "B2GP-PLYP-D3(BJ)": 0.26, "CCSD(T)": 0.38}, "agreement": "They agree on its sign, and span 0.70 eV (538% of ωB97M-V's).", "of_which_eV": {"zero-point": -0.08, "spin–orbit": 0.0}, "dissociation_energy_of_Mn(O2CH)⁻_into_these_in_ωB97M-V_eV": 1.15}, {"ion pair": "e⁻ + Mn(O2CH) → Mn⁺ + O2CH⁻ + e⁻", "eV": {"ωB97M-V": 7.69, "PBE0-D3(BJ)": 7.65, "r²SCAN-D4": 7.79, "B2GP-PLYP-D3(BJ)": 7.62, "CCSD(T)": 7.78}, "agreement": "They agree on its sign, and span 0.17 eV (2% of ωB97M-V's).", "of_which_eV": {"zero-point": -0.08, "spin–orbit": 0.0}}]}], "notes": ["In ωB97M-V the lowest dissociative ionisation here is e⁻ + Mn(O2CH) → Mn + O2CH⁺ (rearranged) + 2 e⁻, at 11.07 eV. Another is lower in PBE0-D3(BJ), r²SCAN-D4 and CCSD(T).", "Of the thresholds given, the lowest whose ion keeps its own bonds is e⁻ + Mn(O2CH) → Mn⁺ + O2CH + 2 e⁻, at 11.19 eV."]}, "structures": [{"species": "Mn(O2CH)", "spin": "septet", "⟨S²⟩_in_ωB97M-V": 12.0, "spins_relaxed": ["singlet", "triplet", "quintet", "septet"], "electronic_energies_of_other_low_spins_over_this_one_eV": {"quintet": {"ωB97M-V": 0.35, "PBE0-D3(BJ)": 0.74, "r²SCAN-D4": 0.85, "B2GP-PLYP-D3(BJ)": 0.6, "note": "This is a mixture of spins (⟨S²⟩ is 6.85 in ωB97M-V), so the pure quintet's gap may differ much."}}, "starts_relaxed": {"by the learned potential": 48, "by DFT": 20}, "in_ωB97X-D3(BJ)": {"parts": [{"part": "Mn", "count": 1, "Hirshfeld_charge_e": 0.35, "Hirshfeld_spin": 5.8}, {"part": "O2CH", "count": 1, "distances_Å": {"Mn–O": [2.149, 2.152]}, "Hirshfeld_charge_e": -0.35, "Hirshfeld_spin": 0.2}], "angles_degrees": {"O–Mn–O": [62]}, "zero_point_energy_eV": 0.632, "harmonic_wavenumbers_cm⁻¹": "234 257 351 825 1095 1340 1420 1607 3067", "atoms_Å": "Mn 0.000 0.000 0.000; O 0.014 1.917 -0.971; C -0.477 1.367 -1.995; O -0.729 0.130 -2.020; H -0.689 1.977 -2.885"}}, {"species": "Mn(O2CH)⁺", "spin": "sextet", "⟨S²⟩_in_ωB97M-V": 8.75, "spins_relaxed": ["doublet", "quartet", "sextet", "octet"], "starts_relaxed": {"by the learned potential": 36, "by DFT": 6}, "in_ωB97X-D3(BJ)": {"parts": [{"part": "Mn", "count": 1, "Hirshfeld_charge_e": 1.08, "Hirshfeld_spin": 4.77}, {"part": "O2CH", "count": 1, "distances_Å": {"Mn–O": [2.002, 2.002]}, "Hirshfeld_charge_e": -0.08, "Hirshfeld_spin": 0.23}], "angles_degrees": {"O–Mn–O": [66]}, "zero_point_energy_eV": 0.648, "harmonic_wavenumbers_cm⁻¹": "328 351 449 854 1094 1297 1396 1525 3162", "atoms_Å": "Mn 0.000 0.000 0.000; O 0.064 1.818 -0.834; C -0.456 1.301 -1.875; O -0.721 0.056 -1.867; H -0.671 1.913 -2.755"}}, {"species": "Mn(O2CH)⁻", "spin": "sextet", "⟨S²⟩_in_ωB97M-V": 8.77, "spins_relaxed": ["doublet", "quartet", "sextet", "octet"], "starts_relaxed": {"by the learned potential": 46, "by DFT": 8}, "in_ωB97X-D3(BJ)": {"parts": [{"part": "Mn", "count": 1, "Hirshfeld_charge_e": -0.38, "Hirshfeld_spin": 4.93}, {"part": "O2CH", "count": 1, "distances_Å": {"Mn–O": [2.411, 2.433]}, "Hirshfeld_charge_e": -0.62, "Hirshfeld_spin": 0.07}], "angles_degrees": {"O–Mn–O": [55]}, "zero_point_energy_eV": 0.613, "harmonic_wavenumbers_cm⁻¹": "72 187 432 804 1081 1366 1413 1650 2890", "atoms_Å": "Mn 0.000 0.000 0.000; O 2.102 0.215 1.205; C 1.504 -0.044 2.276; O 0.276 -0.282 2.378; H 2.109 -0.065 3.211"}}], "run_times": ["search over shapes, conformers and spins, with the learned potential OrbMol-v2 (5 atoms): 30 s on 4 vCPUs (AMD EPYC).", "ωB97X-D3(BJ) relaxations of a neutral species, with its vibrations, and its single points in four functionals and with spin–orbit coupling, and its ions at that structure, its Hartree–Fock orbitals and its dipole in small fields, in PySCF, 3 runs (1 to 5 atoms): 144 to 1,327 s each on 4 vCPUs (AMD EPYC).", "CCSD(T) in a quadruple-zeta basis, in PySCF, 6 runs (5 atoms): 229 to 622 s each on 8 vCPUs (AMD EPYC, Intel Xeon).", "search over the ions' shapes, conformers and spins, with the learned potential OrbMol-v2, 2 runs (4 to 5 atoms): 30 to 44 s each on 4 vCPUs (AMD EPYC).", "ωB97X-D3(BJ) relaxations of a cation, with its vibrations, and its single points in four functionals and with spin–orbit coupling, in PySCF, 3 runs (1 to 5 atoms): 63 to 238 s each on 4 vCPUs (AMD EPYC).", "ωB97X-D3(BJ) relaxations of an anion, with its vibrations, and its single points in four functionals and with spin–orbit coupling, in PySCF, 2 runs (4 to 5 atoms): 104 to 595 s each on 4 vCPUs (AMD EPYC).", "CCSD(T) in a quadruple-zeta basis, in PySCF, 5 runs (1 to 4 atoms): 13 to 82 s each on 4 vCPUs (AMD EPYC).", "ωB97X-D3(BJ) relaxations of an anion, in PySCF (1 atoms): 44 s on 4 vCPUs (AMD EPYC)."]}